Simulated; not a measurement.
{"film": "amorphous In–Ga–Zn oxide (In:Ga:Zn = 1:3:6)", "defect": "one H in an oxygen vacancy", "method": "Plane-wave PAW DFT in VASP 6.6.1, with the potentials In_d, Ga_d_GW, Zn, O and H, at 450 eV, in a periodic amorphous cell of about 72 metal atoms, made self-consistent at the one k-point (¼, ¼, ¼). Each run begins with a rough one in PBEsol, which in a charged cell gives a BRMIX warning, as it starts from neutral atoms. Every run is a single point at a structure that r²SCAN relaxed in our DFT code, in a cell that a learned potential had quenched. A defect's structure is a minimum from a search about one site. It needn't be the lowest there, nor its charge the stable one. The cell has one defect for about 100 O, and a uniform background cancels any charge. Its O are matched to the perfect film's by the least movement, which also names any vacant site, and a distance from the defect is from the nearest of that site and its H. r²SCAN and LAK are meta-GGAs, and HSE06 is a screened hybrid. A quadrupole coupling, as NMR sees it, is C_Q = eQV_zz/h, where V_zz is the largest principal value in size of the electric field gradient at the nucleus, with the atoms at rest and no spin. η is that tensor's asymmetry, from 0 to 1, and near 1 the sign of C_Q means little. Q is 2.85783 for ²H, −25.58 for ¹⁷O, 772 for ¹¹⁵In, 107 for ⁷¹Ga and 122 for ⁶⁷Zn, in mb (Pyykkö, Mol. Phys. 116, 1328, 2018), the last good to 8%. The cores are frozen, so their polarisation is left out. The atoms described are any H, any hydroxyl's O, the nearest metal to any H on metal and, where electrons are trapped, the nearby metal or pair of metals whose spheres gain most s electrons in r²SCAN. Beside an H, those must also match the metals that hold the electrons in our DFT code. If that leaves no O or no metal, the most changed one is added, which is that within 4 Å whose 1s level the defect moves most, up or down. In, Ga and Zn count as bonded to O within 2.65, 2.35 and 2.5 Å, and to H within 2.45, 2.2 and 2.25, and H to O within 1.3.", "film's_making": "The film is modelled by 8 cubic, periodic and stoichiometric cells of 154 atoms, with no surface and no hydrogen of their own. A learned potential cooled each from a melt, at 10 K/ps from 1,900 to 700 K, at no pressure. r²SCAN relaxed the cells to zero pressure, though a cube keeps a shear stress of about 1 GPa, and aged them: it put a vacancy (neutral, and +2) or a proton at each O, or a hydride beside each metal atom, relaxed, undid that and relaxed again, and kept any form that was over 0.04 eV lower with no O–O or metal–metal bond. A wider search can still find lower ones. A sputtered or ALD film isn't made so, and its structure may differ.", "known_errors": "Against PySCF's r²SCAN with all electrons in 11 small molecules, the gradients at In, Ga and Zn were on average 10 to 12% too small with the usual potentials, and 2 to 4% with semicore ones, which free the next s and p shells. With either they were about 4% too small at O, and 3% too large at H. In four cells of amorphous InGaZnO₄, semicore potentials raised In's by 10%, Ga's by 9% and Zn's by 4%. No value here is corrected for that. In five defects' cells with the usual potentials, a cutoff of 600 eV or four k-points moved an element's in r²SCAN by under 1% on average. No larger cell was tried, and no second code has repeated a film.", "lab_check": "Against seven measured couplings of Zn, Ga and O in crystalline oxides and hydroxides, r²SCAN's median miss was 20%, which misses our bar of 15%, LAK's 20% and HSE06's 18%. r²SCAN's were 20 to 26% too small at three Ga, 43% at the one Zn, and up to 17% too large at three O. With semicore potentials, which we tried afterwards, its median miss was 18%. We found none at In or H, or in a film.", "series": "Quadrupole couplings: single H atoms in oxygen vacancies in amorphous In–Ga–Zn oxide (In:Ga:Zn = 1:3:6)", "cell": {"name": "cell 8, site 78, from a later search", "atoms_with_no_defect": "In7 Ga21 Zn42 O84", "side_Å": 12.48, "film's_density_g/cm³": 5.44}, "charge": "−1", "hydrogen_is": "H on metal", "metals_about_the_vacant_site_in_the_perfect_film": "GaZn3", "atoms_within_4_Å_of_the_defect_or_described_below,_by_their_numbers_in_this_cell,_xyz_in_Å": "the vacant site: 0.92 0.88 0.50; H 153: 0.00 0.00 0.00; Zn 68: -1.02 0.58 1.12; Zn 35: 1.00 -1.24 0.51; Zn 58: 1.34 2.23 1.40; Ga 13: 2.25 1.19 -0.66; O 71: 2.34 -0.72 -0.96; O 70: -0.69 2.37 1.87; O 76: -1.15 0.15 -2.37; O 139: -2.70 0.08 0.30; O 148: -0.10 -2.78 0.15; O 128: 2.20 -1.06 2.06; O 83: -1.28 -0.99 2.30; Zn 51: -1.85 -2.27 0.95; O 90: 1.58 1.65 -2.47; O 91: -0.70 2.92 -1.31; O 87: 1.66 3.99 0.66; O 74: 2.23 1.92 3.23; Ga 11: -0.25 1.71 -2.73; Zn 48: -2.86 0.53 -1.51; Ga 22: 2.13 0.07 3.53; Zn 31: 0.17 -2.96 -1.70; O 82: 4.13 1.44 -0.68; Ga 20: 0.36 4.34 -0.55", "about_this_form": ["A wider search in r²SCAN has since found a lower form at this site and charge.", "In r²SCAN this form's highest filled level lies over the conduction edge or within 0.3 eV of it, so in a larger cell the band may take its electrons.", "Its H is bonded as at charge +1, and metals nearby trap the two further electrons. Except in Ga-rich films with no In, such forms nearly always lie over their site's form at +1 in HSE06, even with the Fermi level at the conduction edge."], "nuclei": [{"nucleus": "²H of atom 153", "is": "an H on metal", "neighbours_(and_how_many_O_each_metal_has)": "Zn at 1.62 Å (3 O), Zn at 1.67 Å (3 O); nearest O at 2.63 and 2.64 Å", "C_Q_MHz": {"r²SCAN": 0.064, "LAK": 0.066, "HSE06": 0.066}, "η": {"r²SCAN": 0.59, "LAK": 0.59, "HSE06": 0.6}}, {"nucleus": "¹⁷O of atom 87", "is": "the most changed O within 4 Å", "neighbours_(and_how_many_O_each_metal_has)": "Ga at 1.81 Å (4 O), Zn at 1.89 Å (4 O), Zn at 1.93 Å (3 O)", "from_the_defect_Å": 3.2, "in_the_perfect_film": "Ga at 1.83 Å (4 O), Zn at 1.92 Å (4 O), Zn at 1.93 Å (4 O)", "moved_from_there_Å": 0.44, "in_the_perfect_film_in_r²SCAN": {"C_Q_MHz": 4.21, "η": 0.66}, "C_Q_MHz": {"r²SCAN": 5.12, "LAK": 4.77, "HSE06": 5.39}, "η": {"r²SCAN": 0.75, "LAK": 0.78, "HSE06": 0.76}}, {"nucleus": "⁶⁷Zn of atom 68", "is": "the nearest metal to an H on metal", "neighbours": "O at 1.94, 1.98 and 1.98 Å; H at 1.62 Å; nearest metal Zn at 2.78 Å", "from_the_defect_Å": 1.62, "in_the_perfect_film": "O at 1.91, 1.98, 2.00 and 2.01 Å; nearest metal Zn at 2.81 Å", "moved_from_there_Å": 0.25, "in_the_perfect_film_in_r²SCAN": {"C_Q_MHz": -21.2, "η": 0.92}, "C_Q_MHz": {"r²SCAN": 13.3, "LAK": 13.8, "HSE06": 13.9}, "η": {"r²SCAN": 0.34, "LAK": 0.33, "HSE06": 0.31}}, {"nucleus": "⁷¹Ga of atom 13", "is": "a metal with a share of the trapped electrons", "neighbours": "O at 1.90, 1.94 and 1.99 Å; nearest metal Zn at 2.47 Å", "from_the_defect_Å": 1.79, "in_the_perfect_film": "O at 1.85, 1.85, 1.87 and 1.87 Å; nearest metal Zn at 2.91 Å", "moved_from_there_Å": 0.3, "s_electrons_gained_in_r²SCAN": 0.15, "in_the_perfect_film_in_r²SCAN": {"C_Q_MHz": 9.1, "η": 0.97}, "C_Q_MHz": {"r²SCAN": -23.0, "LAK": -24.7, "HSE06": -24.6}, "η": {"r²SCAN": 0.57, "LAK": 0.53, "HSE06": 0.54}}, {"nucleus": "⁶⁷Zn of atom 58", "is": "a metal with a share of the trapped electrons", "neighbours": "O at 1.93, 2.06 and 2.09 Å; nearest metal Ga at 2.47 Å", "from_the_defect_Å": 1.67, "in_the_perfect_film": "O at 1.92, 1.95, 1.99 and 2.03 Å; nearest metal Zn at 2.81 Å", "moved_from_there_Å": 0.45, "s_electrons_gained_in_r²SCAN": 0.07, "in_the_perfect_film_in_r²SCAN": {"C_Q_MHz": 16.0, "η": 0.63}, "C_Q_MHz": {"r²SCAN": 14.6, "LAK": 15.2, "HSE06": 15.7}, "η": {"r²SCAN": 0.12, "LAK": 0.16, "HSE06": 0.19}}], "other_atoms_within_4_Å": {"columns": "the atom (and its neighbours), its distance from the defect in Å, C_Q in MHz in the perfect film in r²SCAN, the same here in r²SCAN, LAK and HSE06, and η here in r²SCAN", "rows": ["Zn 35 (3 O and 1 H, was 5 O) 1.67 -30.6 16.7 17.1 17.3 0.77", "O 71 (Ga2Zn2) 2.59 -2.41 -2.42 -2.26 -2.53 0.23", "O 70 (InZn3) 2.59 1.32 2.97 2.74 3.11 0.47", "O 76 (Ga2Zn) 2.64 4.05 4.59 4.29 4.76 0.77", "O 139 (GaZn2, was GaZn3) 2.72 2.57 -2.55 -2.42 -2.69 0.96", "O 148 (Zn4, was Zn3) 2.78 3.48 2.03 1.81 2.13 0.79", "O 128 (Ga2Zn) 2.80 4.66 5.23 4.85 5.46 0.29", "O 83 (GaZn2, was GaZn3) 2.81 3.57 4.21 3.94 4.37 0.32", "Zn 51 (4 O, was 5 O) 3.08 22.3 22.0 22.5 22.5 0.28", "O 90 (Ga2Zn) 3.13 4.95 5.07 4.73 5.21 0.55", "O 91 (Ga3) 3.17 4.50 4.74 4.46 4.91 0.54", "O 74 (GaZn3) 3.20 2.39 2.87 2.70 2.94 0.65", "Ga 11 (4 O) 3.24 16.0 15.3 15.5 15.9 0.57", "Zn 48 (4 O) 3.27 -15.4 -18.2 -18.3 -18.9 0.75", "Ga 22 (4 O) 3.36 6.4 6.1 6.1 6.3 0.62", "Zn 31 (4 O) 3.42 -37.2 -32.6 -32.8 -34.9 0.56", "O 82 (GaZn2) 3.47 5.34 4.59 4.25 4.72 0.49", "Ga 20 (4 O) 3.66 15.7 19.6 19.6 20.2 0.28"]}, "run_times": ["r²SCAN ground state, with core levels and field gradients, in VASP, 2 runs (154 atoms): 471 to 494 s each on 16 vCPUs (AMD EPYC).", "LAK ground state, with core levels and field gradients, in VASP (154 atoms): 812 s on 16 vCPUs (AMD EPYC).", "HSE06 ground state, with core levels and field gradients, in VASP (154 atoms): 1,682 s on 16 vCPUs (Intel Xeon)."]}